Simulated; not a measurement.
{"formula": "RbNa3Ag2Bi2", "space_group": "Pm", "property": "band gap", "method": {"name": "HSE06, without phonons or spin–orbit coupling, but for the values that name the coupling", "program": "dft", "known_error": "In our tests on 56 compounds of Tl, Pb or Bi, HSE06 without spin–orbit coupling missed the measured gap by 0.5 eV on average, and was usually too wide."}, "notes": ["The change that spin–orbit coupling makes to the gap is from HSE06 made self-consistent with it.", "In our tests on 16 gaps under 4 eV, HSE06 with the coupling was 0.2 eV narrower than measured on average, and it can be 1 eV narrower in an ionic crystal.", "Coordinates of k are in the reciprocal axes of the conventional cell.", "The remaining notes are on the crystal's structure and ground state.", "The ground state's two gaps alone don't show whether spin–orbit coupling has inverted the bands."], "caution": "Some of these results are doubtful; see the notes after them.", "structure": {"cell": {"a": 5.986, "b": 5.823, "c": 7.026, "beta": 101.28}, "sites": [["Rb", "1a", 0, 0, 0], ["Na", "1a", 0.3923, 0, 0.6638], ["Na", "1b", 0.1109, 0.5, 0.3458], ["Na", "1b", 0.7502, 0.5, 0.6671], ["Ag", "2c", 0.5666, 0.2531, 0.1901], ["Bi", "1a", 0.8462, 0, 0.4789], ["Bi", "1b", 0.3161, 0.5, 0.8808]], "relaxed_in": "r²SCAN+rVV10", "starting_structure": "a calculated one from the Open Quantum Materials Database"}, "values": {"band_gap_eV": 0.65, "gap_type": "indirect", "valence_top_at": "zone-boundary point k = (0, 0, 0.5)", "conduction_bottom_at": "Γ", "least_direct_gap_eV": 0.86, "least_direct_gap_at": "Γ", "band_gap_with_spin_orbit_eV": 0.39, "gap_type_with_spin_orbit": "direct, or nearly so", "least_direct_gap_with_spin_orbit_eV": 0.39}, "ground_state": {"method": "r²SCAN+rVV10", "program": "dft", "energy_above_hull_meV_per_atom": 54, "band_gap_eV": 0.54, "band_gap_with_spin_orbit_eV": 0.34, "magnetic_order": "none"}, "notes_on_the_results": {"notes": ["In so narrow a gap the coupling may have inverted the bands, which this calculation doesn't check."]}, "run_times": {"this_property": ["HSE06 single point with band energies, 3 runs (8 atoms): from 24 s (30 k-points, bands at 7 k-points) to 37 s (80 k-points, bands at 5 k-points) on 16 vCPUs (Intel Xeon), summing to 87 s.", "HSE06+SOC single point with band energies (8 atoms, 40 k-points, bands at 1 k-point): 2.1 min on 16 vCPUs (Intel Xeon).", "Together these used 58 vCPU-minutes."]}}